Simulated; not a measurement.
{"formula": "Cu3NbS4", "space_group": "P-43m", "property": "relaxed structure and ground state", "method": {"name": "PBEsol", "program": "VASP 6.6.1", "in_general": "The crystal is relaxed with density functional theory in VASP, a plane-wave PAW code, using PBEsol, a GGA functional, with spin. DFT starts from a learned potential's guess (PET-MAD or PET-OMat) where that lies near the starting structure, and from the starting structure too where the guess goes far. A few collinear magnetic orders are tried wherever a moment survives, and the relaxation keeps the starting symmetry unless such an order lowers it. All this is at 0 K, for perfectly ordered crystals, without zero-point energy, spin–orbit coupling, a Hubbard U or long-range dispersion forces. VASP gives the energies, forces and stresses, and our own optimiser moves the atoms and the cell, with the stress corrected for the finite cutoff."}, "structure": {"cell": {"a": 5.425}, "sites": [["Cu", "3c", 0, 0.5, 0.5], ["Nb", "1b", 0.5, 0.5, 0.5], ["S", "4e", 0.2546, 0.2546, 0.2546]], "relaxed_in": "PBEsol", "starting_structure": "a measured one from the Crystallography Open Database", "before_relaxation": {"space_group": "P-43m", "cell": {"a": 5.5}, "sites": [["Cu", "3c", 0, 0.5, 0.5], ["Nb", "1b", 0.5, 0.5, 0.5], ["S", "4e", 0.2574, 0.2574, 0.2574]]}}, "values": {"volume_Å3_per_atom": 19.96, "density_g_per_cm3": 4.28, "formation_energy_eV_per_atom": -0.616, "band_gap_eV": 1.65, "least_direct_gap_eV": 2.09, "magnetic_order": "none"}, "measured": ["Measured at 294 K: a = 5.500 Å (Kars et al., Acta Crystallographica E, 2005; COD 2206580). The relaxed volume is 4.0% smaller. In the measured cell, the relaxed fractional coordinates put every atom within 0.03 Å of its measured place."], "notes_on_the_results": {"notes": ["Relaxed Cu₃NbS₄: space group P-43m, 8 atoms in the primitive cell, 19.96 Å³ per atom, 4.28 g/cm³", "Neighbours: Cu has 4 S at 2.34 Å and 2 Nb at 2.71 Å [CuS₄ tetrahedron]. Nb has 4 S at 2.31 Å and 6 Cu at 2.71 Å [NbS₄ tetrahedron]. S has 1 Nb at 2.31 Å and 3 Cu at 2.34 Å. The shortest Cu–Cu distance is 3.84 Å.", "Formation energy: −0.616 eV per atom, from fcc Cu (space group Fm-3m), bcc Nb (space group Im-3m) and orthorhombic S₈ (space group Fddd).", "Magnetism: no moments survive from a start with parallel spins.", "Band gap (PBEsol): 1.65 eV, indirect, from R to X. The least direct gap is 2.09 eV, at X."]}, "run_times": {"this_calculation": ["VASP, PBEsol single point, 2 runs (8 atoms): 20 s (32 k-points, spin-polarised, light settings) and 21 s (128 k-points) on 16 vCPUs (AMD EPYC).", "The learned potential PET-OMat, finite-difference Hessian to precondition DFT's relaxation (8 atoms): 9 s on 4 vCPUs (AMD EPYC).", "VASP, PBEsol relaxation (8 atoms, 32 k-points, 4 steps): 58 s on 16 vCPUs (AMD EPYC).", "VASP, PBEsol single point with band energies (8 atoms, 54 k-points, bands at 78 k-points): 39 s on 16 vCPUs (Intel Xeon).", "Together these used 37 vCPU-minutes."]}}